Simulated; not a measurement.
{"formula": "Hf3V2Ge3", "space_group": "P6_3/mcm", "property": "magnetic ground state among collinear orders", "method": {"name": "r²SCAN", "program": "dft", "known_error": "On metals of V to Ni other than oxides and halides in our tests, it told rightly whether a magnet has a net moment or is an antiferromagnet in 82 of 96, made strong magnets' net moments 14% too large on average, and gave moments to 13 of 22 that have no magnetic order. Its competing phases and elements may have used any of our builds. Put on one zero, their energies agreed within 0.13 meV per atom in nine of ten, but about one magnetic run in fifty ended in another state."}, "notes": ["The moments are spins alone, and a site's is that within a sphere whose radius is about 0.4 of its atom's shortest bond.", "The values with spin–orbit coupling rest on a further run, with no atom moved and the spins started along c. All the others leave it out.", "Plain r²SCAN's moments in the antiferromagnetic metals that we tested were about right where the measured ones are large, but 1 to 2 μB too high where those are about 2 μB or less. Plain r²SCAN also gives moments, small or large, to many metals that have no magnetic order."], "caution": "Some of these results are doubtful; see the notes after them.", "structure": {"cell": {"a": 7.718, "c": 5.236}, "sites": [["Hf", "6g", 0.2504, 0, 0.25], ["V", "4d", "1/3", "2/3", 0], ["Ge", "6g", 0.6034, 0, 0.25]], "relaxed_in": "r²SCAN", "starting_structure": "a calculated one from the Alexandria database"}, "values": {"magnetic_order": "antiferromagnetic", "kind_of_order_is_decided_in_this_method": true, "net_moment_μB_per_formula_unit": 0.0, "site_moments_μB": {"V": [1.36, -1.36]}, "with_spin_orbit": {"sizes_of_spin_moments_μB": {"V": 1.33}}, "without_it_on_the_same_k_points": {"sizes_of_spin_moments_μB": {"V": 1.34}}, "list_of_orders": [{"order": "the ground state's order (spins opposed in all of the V–V pairs at 2.60 Å and none at 4.44 Å)", "energy_meV_per_magnetic_atom": -79}, {"order": "spins opposed in all of the V–V pairs at 2.60 Å and 1/3 at 4.44 Å (1.1 μB on V)", "energy_meV_per_magnetic_atom": -38}, {"order": "spins opposed in all of the V–V pairs at 2.60 Å and 2/3 at 4.44 Å (0.8 μB on V)", "energy_meV_per_magnetic_atom": -12.6}, {"order": "spins opposed in all of the V–V pairs at 2.60 Å and all at 4.44 Å (0.6 μB on V)", "energy_meV_per_magnetic_atom": -8.6}, {"order": "no moments", "energy_meV_per_magnetic_atom": 0}]}, "ground_state": {"method": "r²SCAN", "program": "dft", "energy_above_hull_meV_per_atom": 6}, "notes_on_the_results": {"notes": ["By their coarse meshes of k-points, the list's energies can be several meV off.", "Spins are opposed in all of the V–V pairs at 2.62 Å. The spins form alternating (001) layers, 2.6 Å apart. Only some starts reach its moments, and DFT often gives such a metal moments that the real one lacks, so this one's may not be real.", "This is the lowest state found from 16 collinear starts. The list's distances and energies, per V, are from rougher runs with fewer k-points, on the structure relaxed from parallel spins. With the two compared states relaxed and with the full k-points, this state lies 87 meV per V below the state without moments."]}}